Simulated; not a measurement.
{"property": "formation energy and charge levels of a defect in a 2D semiconductor or insulator", "host": "monolayer WS₂ (2H)", "formula": "WS2", "defect": "an interstitial of Cr inside the layer", "symbol": "Cr_i", "series": ["Interstitials in monolayer WS₂, with what is put in changing", "Monolayers with Cr as an interstitial, with the host changing"], "method": "Plane-wave PAW DFT in our DFT code, on a free-standing monolayer that repeats only in its plane, with no symmetry and no vibrations. r²SCAN+rVV10 made 103 rough relaxations in a cell of 48 sites at one k-point, from different sites, remade bonds, random moves and net spins, and from the lowest neutral shapes among 120 relaxations in the learned potential PET-MAD and in another. r²SCAN+rVV10 relaxed the lowest few at each charge in the main cell of 108 sites at Γ, and HSE06, which has no dispersion here, relaxed the lowest few of those, and each charge's shape at the next. r²SCAN+rVV10 also tried HSE06's lowest. rev-vdW-DF2 relaxed only r²SCAN+rVV10's lowest, or failing that HSE06's. Each of these three functionals has its own lattice, which is held. Forces were brought under 0.025 eV/Å. The charges from −2 to +2 were tried. The screened hybrid is a single point on HSE06's structure. It is r²SCAN with a share of exact exchange that follows the sheet's calculated screening, from 7% at short range to 100% at long range. Spin–orbit coupling is only in the values that name it, which are single points with any moment along the normal. Each listed charge's lowest state in the main cell was tested by our DFT code's search for lower electronic states. A charged cell is corrected to a lone defect by our own form of the dielectric-slab correction (after Komsa and others, Phys. Rev. X 4, 031044), with r²SCAN+rVV10's static polarisabilities and the far atoms' potentials.", "lab_check_and_known_error": "This kind missed its lab check for levels, sites and ionisation energies, and passed it for the type of doping. The levels were measured by tunnelling in Mo and W dichalcogenides on substrates, while these sheets are free, and are themselves uncertain by 0.1 to 0.35 eV. With spin–orbit shifts added, HSE06's one-electron levels missed 21 measured depths by 0.30 eV on average (14% of the gap, against a mark of 10%), mostly by being shallower, and ordered 87% of clearly different pairs rightly. Its charge transition levels missed 12 by 0.29 eV (15%), the screened hybrid's by 0.27 (14%), and both ordered only 55% rightly. HSE06 had the measured type of doping in 24 of 26 cases, and the site, shape or spin in 10 of 14, some of them measured on thicker crystals, and two hosts' ionisation energies missed by 3% on average. Before doubtful measurements were set aside those were 25 of 29, 10 of 15 and, for three hosts, 6%. No formation energy was checked against a measurement. In r²SCAN+rVV10, and mostly in Mo and W dichalcogenides, a cell about twice as large moved formation energies and levels by 0.02 eV on average (under 1% of the mean energy or gap), though a shallow carrier's can move by 0.2. In that functional VASP repeated 49 formation energies to 0.02 eV on average (0.7% of their mean size), and 99 levels to under 0.01 eV (0.3% of the gap). In 59 cases from across this kind, a search with three times the starts found an HSE06 state that was over 0.1 eV lower (4% of a typical gap) at 10 of 195 charges, by up to 0.85 eV, though at none in a Mo or W dichalcogenide.", "definitions": "A defect counts as named while its guests stay near their sites and no other atom leaves its own by most of a bond. Other defects of the same atoms, such as swaps, weren't searched in full. Charge transition levels are thermodynamic, between the lowest shapes and spins found at each charge, and include the weakly screened energy of charging a sheet in vacuum. Of the band gaps, only the screened hybrid's and G₀W₀'s have that energy too, so a level just beyond another method's edge (a negative depth) can be inside a free sheet's gap. The screened hybrid's depths can be a few tenths of an eV too large, as its gap is mostly wider than G₀W₀'s and lacks spin–orbit coupling. A substrate or a dielectric would narrow the gap, and make donors and acceptors shallower. A carrier spreads over the cell if its mean weight on the outer half of the atoms is over 60% of that on all. A charge that is only such a carrier isn't counted, and a method that doesn't hold a charge has no value for its levels. A defect that is positive at mid-gap acts as a donor, and one that is negative as an acceptor, while a neutral one may still be a deep trap. There two charges are given where a level lies within 0.1 eV, and a neutral defect's spread carrier counts as given up. The screening length is 2π times the in-plane polarisability. One-electron levels are Kohn–Sham eigenvalues above that method's valence band, aligned by the far atoms with no charge correction. They're among the ten bands on either side of the last filled one, less those that spread over the cell. Without spin or spin–orbit coupling each holds two electrons. HSE06's solid reservoirs have r²SCAN+rVV10's cells, which are scaled to its own minimum unless they hold layers, chains or molecules. In a limit that is rich in one of the host's elements, the monolayer sets the other's, and no further compound is considered. A method in which the monolayer is unstable against its elements has no such limits. Heights count from the bent sheet, and nearest atoms are in Å from the defect's middle, with z along the normal. Moments are Hirshfeld's. A small v is a vacancy.", "notes": ["The functionals differ over magnetic metals, and HSE06 suits them least, so formation energies from metallic Cr are less sure, though the levels don't rest on that. In HSE06, r²SCAN+rVV10 and rev-vdW-DF2 that metal has 3.2, 2.4 and 0.7 μB, and a cohesion of 2.8, 3.7 and 4.3 eV an atom.", "In HSE06 and r²SCAN+rVV10 neutral Cr_i is metastable, since the same atoms are lower as another defect, which is described at the end. No barrier between them was calculated, and no other neutral value is of that form.", "Cr_i(+1) has opposed moments in HSE06, which favours them, so it may be a broken-symmetry stand-in for the true spin state. Its largest moment is 2.0 μB there, and 1.3 in r²SCAN+rVV10.", "Cr_i(+1) ended with other moments in rev-vdW-DF2 than it started with.", "Cr_i(0) has opposed moments in HSE06, which favours them, so it may be a broken-symmetry stand-in for the true spin state. Its largest moment is 1.9 μB there, and 1.2 in r²SCAN+rVV10.", "Cr_i(0) ended with other moments in rev-vdW-DF2 than it started with.", "Cr_i(-1) has opposed moments in HSE06, which favours them, so it may be a broken-symmetry stand-in for the true spin state. Its largest moment is 2.1 μB there, and 1.5 in r²SCAN+rVV10.", "In HSE06 the level to the charge +2 lies well inside the valence band, and isn't listed.", "In r²SCAN+rVV10 the level to the charge -2 lies well inside the conduction band, and isn't listed."], "host_values": {"lattice_constants_Å": {"HSE06": [3.159], "r²SCAN+rVV10": [3.17], "rev-vdW-DF2": [3.173]}, "bonds_in_HSE06_Å": {"W–S": [2.4]}, "band_gap_eV": {"HSE06": 2.36, "screened hybrid": 2.93, "r²SCAN+rVV10": 1.97, "rev-vdW-DF2": 1.86, "r²SCAN+rVV10 with spin–orbit coupling": 1.71, "G₀W₀ from r²SCAN, on HSE06's structure": 2.7}, "valence_band_from_the_vacuum_eV": {"HSE06": -6.11, "screened hybrid": -6.43, "r²SCAN+rVV10": -5.95, "rev-vdW-DF2": -5.93, "r²SCAN+rVV10 with spin–orbit coupling": -5.72}, "static_screening_length_in_r²SCAN+rVV10_Å": 37.7, "formation_energy_eV_per_formula_unit": {"HSE06": -2.74, "r²SCAN+rVV10": -2.55, "rev-vdW-DF2": -2.49}}, "formation_energy_when_neutral_eV": {"caution": "Some of these results are doubtful; see the notes after them.", "from bcc Cr": {"HSE06": 5.36, "r²SCAN+rVV10": 4.84, "rev-vdW-DF2": 4.48}, "notes_on_the_results": {"caution": ["At the charge 0 the same atoms were 3.0 eV lower as another defect, in HSE06, which isn't counted."]}}, "energy_released_as_the_free_neutral_atom_joins_the_sheet_eV": {"HSE06": -2.55, "r²SCAN+rVV10": -1.09, "rev-vdW-DF2": -0.14}, "charge_with_the_Fermi_level_at_mid_gap": {"HSE06": "0", "screened hybrid": "0", "r²SCAN+rVV10": "0", "rev-vdW-DF2": "0"}, "charges_stable_within_the_gap": {"HSE06": [1, 0, -1], "screened hybrid": [1, 0, -1]}, "charge_transition_levels": [{"transition": "(+1/0)", "caution": "Some of these results are doubtful; see the notes after them.", "from_the_vacuum_eV": {"HSE06": -5.78, "screened hybrid": -5.81, "r²SCAN+rVV10": -5.78, "rev-vdW-DF2": -5.88, "r²SCAN+rVV10 with spin–orbit coupling": -5.78}, "above_the_valence_band_eV": {"HSE06": 0.33, "screened hybrid": 0.62, "r²SCAN+rVV10": 0.17, "rev-vdW-DF2": 0.05, "r²SCAN+rVV10 with spin–orbit coupling": -0.06}, "below_the_conduction_band_eV": {"HSE06": 2.03, "screened hybrid": 2.3, "r²SCAN+rVV10": 1.8, "rev-vdW-DF2": 1.82, "r²SCAN+rVV10 with spin–orbit coupling": 1.77}, "notes_on_the_results": {"caution": ["At the charge +1 the same atoms were 2.9 eV lower as another defect, in r²SCAN+rVV10's rough search, which isn't counted. At the charge 0 the same atoms were 3.0 eV lower as another defect, in HSE06, which isn't counted."]}}, {"transition": "(0/-1)", "caution": "Some of these results are doubtful; see the notes after them.", "from_the_vacuum_eV": {"HSE06": -4.25, "screened hybrid": -4.2, "r²SCAN+rVV10": -4.21, "rev-vdW-DF2": -4.15, "r²SCAN+rVV10 with spin–orbit coupling": -4.21}, "above_the_valence_band_eV": {"HSE06": 1.87, "screened hybrid": 2.23, "r²SCAN+rVV10": 1.74, "rev-vdW-DF2": 1.78, "r²SCAN+rVV10 with spin–orbit coupling": 1.51}, "below_the_conduction_band_eV": {"HSE06": 0.49, "screened hybrid": 0.7, "r²SCAN+rVV10": 0.23, "rev-vdW-DF2": 0.08, "r²SCAN+rVV10 with spin–orbit coupling": 0.2}, "notes_on_the_results": {"caution": ["At the charge 0 the same atoms were 3.0 eV lower as another defect, in HSE06, which isn't counted. At the charge -1 the same atoms were 1.2 eV lower as another defect, in r²SCAN+rVV10's rough search, which isn't counted."]}}], "agreement_of_the_methods": "HSE06, r²SCAN+rVV10 and rev-vdW-DF2 agree on the sign of the formation energy from the elements, and span 0.88 eV, or 16% of the largest. HSE06, screened hybrid, r²SCAN+rVV10 and rev-vdW-DF2 agree on its charge at mid-gap. From the vacuum, the 4 functionals' (+1/0) levels span 0.10 eV, or 4% of HSE06's gap. From the vacuum, the 4 functionals' (0/-1) levels span 0.10 eV, or 4% of HSE06's gap.", "states": [{"charge": 1, "method": "HSE06", "net_spin_μB": 1, "structure": "One W lies 1.16 Å along the normal from a site of W, with 1 Cr at 2.21 Å, 3 S at 2.27 Å and 6 W at 3.42 Å. From it, that site's other neighbours are 3 S at 3.54 Å. One Cr lies 1.05 Å along the normal from a site of W, with 3 S at 2.19 Å and 7 W at 2.21 and 3.38 (×6) Å.", "largest_moments_μB": ["Cr -2.00", "W 1.27", "W 0.18", "W 0.18", "W 0.18", "W 0.18", "W 0.18"], "Bader_charges_e": ["W +1.04", "Cr +0.97"], "one_electron_levels_in_the_gap_eV": {"HSE06": ["0.13 (×2): up, filled, 69% on W, 29% on S", "0.17: up, filled, 56% on W, 40% on S", "0.88: down, empty, 55% on W, 40% on S", "1.67 (×2): down, empty, 53% on W, 29% on S, 17% on Cr"], "r²SCAN+rVV10 with spin–orbit coupling": ["0.09: filled", "0.34: empty", "0.96: empty", "1.03: empty", "1.49: empty", "1.55: empty"]}, "charge_correction_eV": 0.81, "nearest_atoms": ["W 0.00 0.00 -1.20", "Cr 0.00 0.00 1.01", "S 0.00 2.10 1.65", "S 1.82 -1.05 1.65", "S -1.81 -1.05 1.65", "S 0.00 2.19 -1.79", "S -1.90 -1.10 -1.79", "S 1.90 -1.10 -1.79", "W -1.59 2.80 -0.03", "W 1.63 -2.77 -0.03", "W 3.21 -0.03 -0.03", "W -3.21 -0.03 -0.03", "W -1.63 -2.77 -0.03", "W 1.59 2.80 -0.03", "S 3.16 1.82 1.51", "S -3.16 1.82 1.51", "S 0.00 -3.64 1.51", "S 3.18 1.84 -1.57", "S -3.18 1.84 -1.57", "S 0.00 -3.67 -1.57"], "next_states_found": [{"higher_by_eV": {"HSE06": 0.54}, "net_spin_μB": 1, "structure": "One Cr lies in the sheet's middle plane, in a hollow, with 3 W at 2.26 Å and 6 S at 2.34 (×5) and 2.36 Å."}, {"higher_by_eV": {"HSE06": 0.67}, "net_spin_μB": 5, "structure": "One W lies 1.05 Å along the normal from a site of W, with 3 S at 2.26 Å, 1 Cr at 2.34 Å and 6 W at 3.38 Å. From it, that site's other neighbours are 3 S at 3.50 Å. One Cr lies 1.29 Å along the normal from a site of W, with 3 S at 2.18 Å and 7 W at 2.34 and 3.46 (×6) Å."}]}, {"charge": 0, "method": "HSE06", "net_spin_μB": 0, "structure": "One W lies 1.17 Å along the normal from a site of W, with 1 Cr at 2.22 Å, 3 S at 2.27 Å and 6 W at 3.40 Å. From it, that site's other neighbours are 3 S at 3.57 Å. One Cr lies 1.05 Å along the normal from a site of W, with 3 S at 2.19 Å and 7 W at 2.22 and 3.36 (×6) Å.", "largest_moments_μB": ["Cr 1.94", "W -1.27", "S -0.06", "S -0.06", "S -0.06", "W -0.06", "W -0.06"], "Bader_charges_e": ["W +1.06", "Cr +0.99"], "one_electron_levels_in_the_gap_eV": {"HSE06": ["0.54: up, filled, 54% on W, 41% on S, 5% on Cr", "1.89 (×2): up, empty, 52% on W, 29% on S, 18% on Cr", "0.33 (×2): down, filled, 67% on W, 29% on S", "0.43: down, filled, 56% on W, 41% on S"], "r²SCAN+rVV10 with spin–orbit coupling": ["0.04: filled", "0.26 (×2): filled", "0.31: filled", "1.18: empty", "1.25: empty"]}, "nearest_atoms": ["W 0.00 0.00 -1.21", "Cr 0.00 0.00 1.01", "S 0.00 2.08 1.69", "S 1.80 -1.04 1.69", "S -1.80 -1.04 1.69", "S 0.00 2.18 -1.83", "S 1.89 -1.09 -1.83", "S -1.89 -1.09 -1.83", "W -1.58 2.77 -0.04", "W 1.61 -2.76 -0.04", "W 3.19 -0.02 -0.04", "W 1.58 2.77 -0.04", "W -3.20 -0.02 -0.04", "W -1.61 -2.76 -0.04", "S 3.15 1.82 1.51", "S -3.15 1.82 1.51", "S 0.00 -3.64 1.51", "S 3.18 1.84 -1.57", "S -3.18 1.84 -1.57", "S 0.00 -3.67 -1.57"], "next_states_found": [{"higher_by_eV": {"HSE06": 0.42}, "net_spin_μB": 0, "structure": "One W lies 1.05 Å along the normal from a site of W, with 1 Cr at 2.05 Å, 3 S at 2.28 Å and 6 W at 3.36 Å. From it, that site's other neighbours are 3 S at 3.44 Å. One Cr lies 1.01 Å along the normal from a site of W, with 7 W at 2.05 and 3.35 (×6) Å and 3 S at 2.17 Å."}]}, {"charge": -1, "method": "HSE06", "net_spin_μB": 1, "structure": "One Cr lies 1.32 Å from the sheet's middle plane, in line with a site of W along the normal, with 3 S at 2.20 (×2) and 2.24 Å and 7 W at 2.19, 3.27 (×2), 3.46, 3.50, 3.58 and 3.60 Å. Of the host's atoms, these have drawn apart: S–W from 2.40 to 3.33 Å, S–W from 2.40 to 3.47 Å and S–W from 2.40 to 3.49 Å.", "largest_moments_μB": ["Cr 2.14", "W -0.94", "W -0.06"], "Bader_charges_e": ["Cr +0.95"], "one_electron_levels_in_the_gap_eV": {"HSE06": ["0.73: up, filled, 57% on W, 40% on S", "1.03: up, filled, 51% on W, 29% on S, 20% on Cr", "0.60: down, filled, 64% on W, 32% on S", "0.65: down, filled, 64% on W, 29% on S, 7% on Cr", "0.76: down, filled, 57% on W, 38% on S"], "r²SCAN+rVV10 with spin–orbit coupling": ["0.21: filled", "0.39: filled", "0.52 (×2): filled", "0.59: filled", "1.05: filled", "1.66: empty"]}, "charge_correction_eV": 0.78, "nearest_atoms": ["Cr 0.00 0.00 1.26", "W -0.12 -0.05 -0.92", "S 1.72 -1.24 1.79", "S -0.23 2.12 1.78", "S -1.92 -1.08 1.69", "W 3.02 -0.15 0.03", "W 1.36 2.72 0.02", "S 2.95 1.72 1.56", "W 1.46 -2.88 0.00", "W -1.79 2.73 -0.01", "W -1.77 -2.84 -0.01", "W -3.37 -0.07 -0.02", "S 1.69 -1.18 -1.74", "S -0.19 2.07 -1.74"]}], "lowest_neutral_shapes_of_the_search": [{"method": "r²SCAN+rVV10, roughly, in the small cell", "above_the_lowest_eV": 0.0, "net_spin_μB": 0, "structure": "One W lies 1.13 Å along the normal from a site of W, with 1 Cr at 2.15 Å, 3 S at 2.27 Å and 6 W at 3.39 Å. From it, that site's other neighbours are 3 S at 3.52 Å. One Cr lies 1.02 Å along the normal from a site of W, with 7 W at 2.15 and 3.35 (×6) Å and 3 S at 2.18 Å."}, {"method": "r²SCAN+rVV10, roughly, in the small cell", "above_the_lowest_eV": 1.17, "net_spin_μB": 2, "structure": "One W lies 0.70 Å along the normal and 0.91 Å sideways from a site of W, with 1 Cr at 2.29 Å, 6 S at 2.29 (×2), 2.55, 2.67 (×2) and 2.90 Å and 4 W at 2.67 (×2) and 3.44 (×2) Å. From it, that site's other neighbours are 1 S at 4.40 Å. One Cr lies 0.95 Å along the normal and 0.59 Å sideways from a site of W, with 4 S at 2.16, 2.28 (×2) and 2.30 Å and 5 W at 2.29, 2.84 (×2) and 3.45 (×2) Å. The sheet bends by 0.2 Å across the cell."}, {"method": "r²SCAN+rVV10, roughly, in the small cell", "above_the_lowest_eV": 1.33, "net_spin_μB": 2, "structure": "One Cr lies in the sheet's middle plane, in a hollow, with 3 W at 2.26 Å and 6 S at 2.36 Å. Of the host's atoms, these have drawn together: W–W from 3.17 to 2.81 Å (×2)."}, {"method": "r²SCAN+rVV10, roughly, in the small cell", "above_the_lowest_eV": 1.4, "net_spin_μB": 0, "structure": "One Cr lies 0.33 Å from the sheet's middle plane, in a hollow, with 4 W at 2.18, 2.26, 2.36 and 3.47 Å and 6 S at 2.26, 2.28, 2.33, 2.38, 2.51 and 2.85 Å. Of the host's atoms, these have drawn together: W–W from 3.17 to 2.79 Å. Of the host's atoms, these have drawn apart: S–W from 2.41 to 3.31 Å."}], "the_same_neutral_atoms_as_another_defect": {"lower_by_eV": {"HSE06": 3.03, "r²SCAN+rVV10": 2.14}, "method": "HSE06", "net_spin_μB": 6, "structure": "One Cr lies 1.84 Å beyond the sheet's outer plane of atoms, in line with a site of W along the normal, with 3 S at 2.58 Å and 1 W at 3.39 Å."}, "run_times": ["r²SCAN+rVV10 single point in our DFT code (48 atoms): 13 s on 4 vCPUs (AMD EPYC).", "r²SCAN+rVV10 rough relaxations of the search, up to eight in turn, in our DFT code, 20 runs (49 atoms): 99 to 2,696 s each on 4 vCPUs (AMD EPYC, Intel Xeon).", "relaxations with a learned potential, and not DFT (49 atoms): 8 s on one shared H100.", "relaxations with the learned potential PET-MAD, and not DFT (49 atoms): 141 s on 16 vCPUs (AMD EPYC).", "r²SCAN+rVV10 single point in our DFT code, 6 runs (108 to 109 atoms): 21 to 86 s each on 16 vCPUs (AMD EPYC, Intel Xeon).", "r²SCAN+rVV10 relaxation in our DFT code, 11 runs (109 atoms): 33 to 234 s each on 16 vCPUs (AMD EPYC, Intel Xeon).", "HSE06 single point in our DFT code (108 atoms): 15 s on one H200.", "HSE06 relaxation in our DFT code, 12 runs (109 atoms): 10 to 34 s each on one H200.", "r²SCAN+rVV10 search for a lower electronic state in our DFT code, 5 runs (109 atoms): 184 to 673 s each on 16 vCPUs (AMD EPYC, Intel Xeon).", "HSE06 search for a lower electronic state in our DFT code, 5 runs (109 atoms): 32 to 51 s each on one H200.", "screened hybrid single point in our DFT code (108 atoms): 20 s on one H200.", "screened hybrid single point with a search for a lower electronic state in our DFT code, 4 runs (109 atoms): 29 to 86 s each on one H200.", "rev-vdW-DF2 single point in our DFT code (108 atoms): 19 s on 16 vCPUs (AMD EPYC).", "rev-vdW-DF2 relaxation with a search for a lower electronic state in our DFT code, 4 runs (109 atoms): 43 to 296 s each on 16 vCPUs (AMD EPYC, Intel Xeon).", "r²SCAN+rVV10 spin–orbit single point in our DFT code (108 atoms): 9 s on one H200.", "r²SCAN+rVV10 spin–orbit single point with a search for a lower electronic state in our DFT code, 4 runs (109 atoms): 15 to 27 s each on one H200."]}